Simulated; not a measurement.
{"formula": "Al2CO", "space_group": "Pna2_1", "property": "spin–orbit splittings at the band edges", "method": {"name": "r²SCAN with spin–orbit coupling", "program": "dft", "known_error": "In our tests on 11 semiconductors with no atom heavier than tellurium, r²SCAN's split-off energies were typically 5% under the measured ones (in Carrier and Wei, arXiv:cond-mat/0403409), while its gaps are usually too narrow, and its spin splittings have had only one test against measurement (Sakano et al., arXiv:1205.3005)."}, "notes": ["The bands, and so the gap, were made self-consistent with spin–orbit coupling, with no atom moved.", "Coordinates of k are in the reciprocal axes of the conventional cell.", "The remaining notes are on the crystal's structure and ground state.", "The gap in r²SCAN is typically 20 to 30% too narrow, by our tests."], "values": {"r²SCAN_gap_without_the_coupling_eV": 3.34, "r²SCAN_gap_with_the_coupling_eV": 3.34, "valence_top_at": "zone-boundary point k = (0, 0.5, 0.5)", "conduction_bottom_at": "Γ", "valence_spin_splitting_meV": 0, "conduction_spin_splitting_meV": 0, "conduction_spin_splitting_coefficient_α_eV_Å": "under 0.05"}, "structure": {"cell": {"a": 5.603, "b": 6.259, "c": 5.073}, "sites": [["Al", "4a", 0.0771, 0.1336, 0], ["Al", "4a", 0.0805, 0.618, 0.0049], ["C", "4a", 0.1015, 0.6236, 0.3842], ["O", "4a", 0.0795, 0.1239, 0.3819]], "relaxed_in": "r²SCAN", "starting_structure": "a calculated one from the Alexandria database"}, "ground_state": {"method": "r²SCAN", "program": "dft", "energy_above_hull_meV_per_atom": 82, "magnetic_order": "none"}, "notes_on_the_results": {"notes": ["Without the coupling, neither edge is a threefold level that lies clear of the other bands, so no split-off energy is given.", "Spins at the valence edge: the band's two branches lie within 1 meV of each other. At the zone-boundary point k = (0, 0.5, 0.5) the level is fourfold, or nearly, so no one linear coefficient describes it.", "Spins at the conduction edge: the band's two branches lie within 1 meV of each other. Near Γ they have no splitting that is linear in k, or one with a coefficient under 0.05 eV Å."]}, "run_times": {"this_property": ["r²SCAN+SOC single point with band energies (16 atoms, 54 k-points, with a search for the band edges over many further k-points): 27 s on 16 vCPUs (AMD EPYC)."]}}